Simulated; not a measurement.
{"formula": "AgAlSe2", "space_group": "P4_2/m", "property": "refractive index and optical absorption", "method": {"name": "r²SCAN+rVV10 by independent particles, moved to HSE06's gap, without excitons, local fields, phonons or spin–orbit coupling", "program": "dft", "known_error": "In our tests on 54 crystals with direct gaps over 1.2 eV, it missed the refractive index measured below the gap by 3% on average, while Abbe numbers were about a quarter too high, and absorption near the edge was often only half the measured."}, "notes": ["The onsets share the error of HSE06's gap. In our tests on 80 compounds of Cu or Ag, HSE06 missed the measured gap by 0.35 eV on average, and was usually too narrow.", "Coordinates of k are in the reciprocal axes of the conventional cell.", "The remaining notes are on the crystal's structure and ground state.", "r²SCAN+rVV10 puts Cu's and Ag's filled d levels too high, so such a compound's gap is typically 0.6 to 1.1 eV too narrow, and can close."], "structure": {"cell": {"a": 6.095, "c": 6.073}, "sites": [["Ag", "2c", 0, 0.5, 0], ["Al", "2e", 0, 0, 0.25], ["Se", "4j", 0.2521, 0.177, 0]], "relaxed_in": "r²SCAN+rVV10", "starting_structure": "a calculated one from the Open Quantum Materials Database"}, "values": {"refractive_index_at_long_wavelengths": 2.23, "electronic_permittivity": 4.95, "refractive_index_at_589_nm": 2.33, "refractive_index_at_589_nm_by_polarisation": {"across c": 2.31, "along c": 2.37}, "birefringence_at_long_wavelengths": 0.051, "birefringence_at_589_nm": 0.065, "abbe_number": 17, "onset_of_direct_absorption_at_1_per_μm_eV": 3.77, "onset_above_band_gap_eV": 0.51, "onset_of_direct_absorption_at_10_per_μm_eV": 4.29, "direct_absorption_at_589_nm_per_μm": 0, "efficiency_of_an_ideal_solar_cell_0.5_μm_thick_by_direct_absorption_percent": 0.3}, "measured": ["Measured on AgAlSe2 (chalcopyrite, I-42d): refractive index 2.47."], "ground_state": {"method": "r²SCAN+rVV10", "program": "dft", "energy_above_hull_meV_per_atom": 97, "magnetic_order": "none"}, "notes_on_the_results": {"notes": ["Every transition is moved up by 0.61 eV, which makes the least direct gap 3.74 eV, as in HSE06. The band gap in HSE06 is 3.26 eV, and without phonons nothing is absorbed between the two.", "The transition across r²SCAN+rVV10's least direct gap, at a point near k = (0, 0, 0.07), is weak: its Kane energy 2|p|²/m is 0.72 eV, as a mean over polarisations (0.00 across c and 2.2 along c). The first transition at that point whose mean Kane energy is 1 eV or more lies 0.63 eV higher.", "Some polarisation reaches 1 per μm at 3.74 eV, and at 3.92 eV all of them do, a spread of 0.18 eV. By axis, it is first reached at 3.92 eV across c and 3.74 eV along c.", "Up to 11 eV, the mean ε₂, smoothed, has a peak of 8.9 at 6.3 eV.", "The remaining notes are on the crystal's structure and ground state.", "The crystal lies 97 meV per atom above another structure of this formula, a measured one (COD 1509160) in space group I-42d."]}, "run_times": {"this_property": ["HSE06 single point with band energies (8 atoms, 54 k-points, bands at 3 k-points): 13 s on 16 vCPUs (AMD EPYC).", "r²SCAN+rVV10 single point with independent-particle optics, 2 runs (8 atoms, 96 k-points): 12 s (1 k-point for the optics, 18 empty bands) and 2.8 min (41 empty bands) on 4 vCPUs (AMD EPYC).", "Together these used 15 vCPU-minutes."]}}